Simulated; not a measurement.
{"formula": "UMn2Ge2", "space_group": "I4/mmm", "property": "surface energy and work function", "of": {"face": "(0 0 1)", "terminations": ["U, with Ge at 1.28 Å beneath it as cut", "Ge, with Mn at 1.41 Å beneath it as cut"]}, "method": {"name": "r²SCAN on a slab", "program": "dft", "known_error": "In our r²SCAN tests on four faces of Fe and Ni, work functions were 0.25 to 1.0 eV too low, and Fe's mean surface energy matched measurement; other magnets' are untested."}, "notes": ["The slab was started in the crystal's magnetic order, and no other was tried at the face.", "Its f electrons can settle in other orbitals than the crystal's, which isn't checked directly. In our tests that moved a metal's surface energy by about 0.1 J/m², and made an oxide's far too high.", "The surface stress is rough: in our test on one face of a metal, it went from 0.8 to 1.9 N/m with the mesh and the thickness.", "The moments are sizes, for each element's outermost atoms, however deep those lie. Each is within a sphere whose radius is about 0.4 of its atom's shortest bond, so a change in that bond at the face changes the value by that alone.", "The slab's two sides differ, so its energy and stress are their means, and any pair of numbers is in the order of the terminations.", "The slab is bare and stoichiometric. A learned potential (PET-OMat) chose its cut and starting positions, from which r²SCAN relaxed it, with its middle held. A reconstruction may have been missed, and no other thickness was tried.", "The values leave out spin–orbit coupling.", "The remaining notes are on the crystal's structure and ground state.", "A partly filled 5f shell has several states in r²SCAN, and a calculation can end in one that is up to 0.1 eV per atom above the lowest, with another gap and another ranking of the magnetic orders. In our tests, r²SCAN's volumes for metals with moments on uranium ran from 4% too small to 7% too large.", "DFT can miss strong correlation in the 5f bands of uranium, so the real states at the Fermi level may be quite different.", "r²SCAN can give a metal moments that are too large, or that the real one lacks, and can choose the wrong order.", "r²SCAN's large moments on Mn made several metals' volumes over 5% too large in our tests."], "caution": "Some of these results are doubtful; see the notes after them.", "structure": {"cell": {"a": 4.073, "c": 11.005}, "sites": [["U", "2a", 0, 0, 0], ["Mn", "4d", 0, 0.5, 0.25], ["Ge", "4e", 0, 0, 0.3841]], "relaxed_in": "r²SCAN", "starting_structure": "a measured one from the Crystallography Open Database", "slab": {"atoms": 10, "thickness_A": 11.0, "surface_cell": {"a": 3.99, "b": 4.15, "gamma": 90.0}}}, "values": {"mean_surface_energy_J_per_m2": 1.66, "work_function_eV": [2.88, 5.09], "mean_tensile_surface_stress_averaged_over_directions_N_per_m": -0.2, "outer_atoms_move_out_from_slab_middle_A": [{"U": -0.34}, {"Ge": -0.12}], "moment_within_spheres_of_topmost_atoms_μB": [{"U": 2.72, "Mn": 3.36}, {"U": 2.53, "Mn": 3.45}], "their_moment_within_spheres_in_the_crystal_μB": [{"U": 2.56, "Mn": 3.54}, {"U": 2.56, "Mn": 3.54}]}, "ground_state": {"method": "r²SCAN", "program": "dft", "energy_above_hull_meV_per_atom": 0, "magnetic_order": "antiferromagnetic"}, "notes_on_the_results": {"notes": ["Those differ slightly, which adds to the error of any difference between the runs, and can by itself fail a check.", "The final run lies 0.06 J/m² below the end of the relaxation, so it may be in another state of its spins or orbitals, in which the atoms weren't relaxed.", "The cut breaks 24.1 U–Ge (3.15 Å), 24.1 U–Mn (3.35 to 3.50 Å) and 6.0 Ge–Ge (2.55 Å) bonds per nm², for the two new faces together.", "Another cut of this face gives 1.43 J/m².", "The remaining notes are on the crystal's structure and ground state.", "Its volume ends 7% larger than in the measured structure from which it began, which is beyond the usual error.", "The ground state's moments on uranium are the spins alone, without the orbital moments that spin–orbit coupling brings. The real moments on uranium, and their order, may be quite different, and in many such metals they vanish.", "In its magnetic order, a distortion strains the crystal by up to 2.0% and shifts atoms by up to 0.06 Å, which is averaged out in the structure that is given."]}, "run_times": {"this_property": ["The learned potential PET-OMat, first guess at the structure, which DFT may not use (10 atoms): 8 s on 4 vCPUs (Intel Xeon).", "The learned potential PET-OMat, screening and relaxations of candidate slabs, 3 runs (at most 96 atoms): from 27 s (1 face) to 5.7 min (13 faces) on 16 vCPUs (AMD EPYC), summing to 7.6 min.", "r²SCAN relaxation in a fixed cell, 3 runs (spin-polarised, cell with vacuum): from 3.2 min (10 atoms, 90 k-points, 6 steps) to 1.9 h (40 atoms, 30 k-points, 14 steps) on 16 vCPUs (AMD EPYC), summing to 2.2 h.", "r²SCAN single point, with its SCF unconverged (40 atoms, 56 k-points, spin-polarised, cell with vacuum): 47 min on 16 vCPUs (AMD EPYC).", "r²SCAN single point (40 atoms, 56 k-points, spin-polarised, cell with vacuum): 42 min on 32 vCPUs (AMD EPYC).", "r²SCAN single point, 7 runs (spin-polarised): from 88 s (10 atoms, 1,176 k-points) to 31 min (30 atoms, 70 k-points, cell with vacuum) on 16 vCPUs (AMD EPYC), summing to 51 min.", "r²SCAN relaxation in a fixed cell (30 atoms, 40 k-points, spin-polarised, cell with vacuum, 8 steps): 6.6 min on 16 vCPUs (AMD EPYC).", "r²SCAN relaxation in a fixed cell, with its SCF unconverged (30 atoms, 40 k-points, spin-polarised, cell with vacuum, 5 steps): 1.8 h on 16 vCPUs (AMD EPYC).", "r²SCAN relaxation in a fixed cell, unfinished (30 atoms, 40 k-points, spin-polarised, cell with vacuum): 5.0 h on 32 vCPUs (Intel Xeon).", "Together these used 276 vCPU-hours.", "These runs were for 5 cuts of its faces together."]}}